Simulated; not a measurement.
{"formula": "Rb2SnTe2S", "space_group": "P-1", "property": "Bader charges", "method": {"name": "r²SCAN+rVV10, with Bader's analysis of the density", "program": "our DFT code", "known_error": "In our tests on over 100 crystals, our DFT code's and VASP's mean charges of an element differed by 0.01 e in the median, and by about 0.3 e at most, in perchlorates, where our DFT code's match a calculation with all the electrons."}, "notes": ["A Bader charge is not an oxidation state: in a salt it's usually smaller, and in an alloy it also counts how the atoms share the space.", "Our own script averages the atoms' charges, and gives any maximum of the density on a bond between two like atoms of a non-metal or metalloid to those atoms.", "The values leave out spin–orbit coupling.", "The remaining notes are on the crystal's structure and ground state.", "The gap in r²SCAN+rVV10 is typically 20 to 30% too narrow, by our tests."], "values": {"mean_charges_e": {"Rb": 0.81, "Sn": 1.12, "Te": -0.86, "S": -1.01}, "mean_basin_volumes_Å3": {"Rb": 30.8, "Sn": 22.9, "Te": 57.5, "S": 38.6}}, "structure": {"cell": {"a": 7.358, "b": 8.203, "c": 9.031, "alpha": 77.39, "beta": 71.83, "gamma": 68.34}, "sites": [["Rb", "2i", 0.094, 0.1778, 0.1522], ["Rb", "2i", 0.3327, 0.5718, 0.3286], ["Sn", "2i", 0.3711, 0.0506, 0.6851], ["Te", "2i", 0.1554, 0.3857, 0.737], ["Te", "2i", 0.3879, 0.7905, 0.9242], ["S", "2i", 0.2837, 0.9598, 0.4766]], "relaxed_in": "r²SCAN+rVV10", "starting_structure": "a calculated one from the Open Quantum Materials Database"}, "ground_state": {"method": "r²SCAN+rVV10", "program": "our DFT code", "energy_above_hull_meV_per_atom": 17, "magnetic_order": "none"}, "run_times": {"this_property": ["Our DFT code, r²SCAN+rVV10 single point with Bader charges (12 atoms, 80 k-points): 10 s on 16 vCPUs (AMD EPYC)."]}}